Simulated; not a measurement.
{"formula": "MgNiGe", "space_group": "Pnma", "property": "plasma frequency and Fermi velocity", "method": {"name": "r²SCAN", "program": "The DFT code and BoltzTraP2 26.3.1", "known_error": "In our tests on 28 metals, its plasma frequencies missed the measured ones by 13% in the median and were mostly too high, most of all in the magnets Fe and FeSn, at 1.7 and 2.6 times the measured."}, "notes": ["BoltzTraP2 interpolated the bands from 1320 irreducible k-points. The sums over the Fermi surface are at 300 K, without spin–orbit coupling. The plasma frequency is Drude's, unscreened. All electrons are taken to have one mean free path λ, which isn't calculated. Correlations that make electrons heavier are left out."], "structure": {"cell": {"a": 6.45, "b": 4.044, "c": 6.878}, "sites": [["Mg", "4c", 0.0036, 0.25, 0.1886], ["Ni", "4c", 0.3464, 0.25, 0.9444], ["Ge", "4c", 0.2094, 0.25, 0.6175]], "relaxed_in": "r²SCAN", "starting_structure": "a measured one from the Crystallography Open Database"}, "values": {"plasma_frequency_eV": 4.56, "rms_fermi_velocity_1e5_m_per_s": 5.55, "resistivity_times_mean_free_path_1e-16_ohm_m2": 14.2, "lowest_plasma_frequency_eV": 3.4, "highest_plasma_frequency_eV": 5.57, "resistivity_times_mean_free_path_along_best_axis_1e-16_ohm_m2": 9.92, "resistivity_times_mean_free_path_along_worst_axis_1e-16_ohm_m2": 22.6}, "ground_state": {"method": "r²SCAN", "program": "dft", "energy_above_hull_meV_per_atom": 0, "magnetic_order": "none"}, "notes_on_the_results": {"notes": ["The plasma frequency is 5.57 eV along b, 4.46 along c and 3.40 along a, with a root mean square of 4.56.", "The resistivity times λ is 9.92 × 10⁻¹⁶ Ω m² along b, 15.2 along c and 22.6 along a, with a harmonic mean of 14.2."]}, "run_times": {"this_property": ["r²SCAN single point with band energies, 8 runs (12 atoms, 240 k-points): from 10 s (bands at 81 k-points) to 23 s (bands at 660 k-points) on 16 vCPUs (AMD EPYC), summing to 2.0 min.", "BoltzTraP2, band interpolation and Boltzmann transport, 4 runs (12 atoms): from 5 s (7 bands, 81 irreducible k-points) to 14 s (8 bands, 1,320 irreducible k-points) on 4 vCPUs (AMD EPYC), summing to 29 s.", "Together these used 34 vCPU-minutes."]}}